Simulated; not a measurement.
{"property": "adsorption energy", "adsorbate": "SiMe2Cl2", "adsorbate_name": "dichlorodimethylsilane", "adsorbate_formula": "C2H6Cl2Si", "surface": "bare C54-TiSi₂(001)", "series": ["Adsorption of the methylchlorosilanes on bare C54-TiSi₂(001), changing the number of Cl", "Adsorption of SiMe2Cl2 on bare silicides and aluminides, changing the compound"], "definition": "The energy of the slab with one adsorbate, less those of the relaxed clean slab and the free adsorbate, so that a negative one means binding. It has no zero-point, thermal or spin–orbit term.", "method": "Plane-wave PAW DFT, with a dipole correction and Gaussian smearing of 0.2 eV, extrapolated to none. r²SCAN+rVV10 relaxed the slabs at a cutoff of 570 eV with a shifted 2×2 mesh, and their energies are single points with a Γ-centred 3×3 mesh. rev-vdW-DF2, vdW-DF2 and optB88-vdW each relaxed the lowest structure and its references again, with no search of its own (so a looser form may be lower in it) and with the slab scaled to its own lattice, at 510 eV (570 for vdW-DF2 and optB88-vdW). The free adsorbate is in a box, at Γ with 0.01 eV of smearing, relaxed from a conformer that the learned potential OrbMol chose. The DFT code's cutoffs are the middle of a smooth edge, and its single points have its search for lower electronic states. The slab's runs have no spin.", "slab": "The slab was cut from the bulk crystal, with 4 atomic layers. The lowest 2 are held at the bulk's places. Its cell has 32 Ti and 64 Si, and one adsorbate on one side, which is 0.64 per nm².", "search": "The learned potential PET-MAD with D3 and another learned potential proposed poses from 240 starts and 48 further moves. DFT took a few steps in 11 trials, and went on to relax 5. The search was for the whole molecule, and didn't look for its reactions, whose products may lie much lower. Starts were put in contact, so a barrier may lie between the gas and a structure here.", "known_errors": "This sort of face wasn't checked against measurements. On others r²SCAN+rVV10 mostly bound small adsorbates too strongly, with mean errors of 23% for atoms, radicals and CO on bare metals, 31% for other molecules there and 41% on bare conducting compounds. Against the RPA on its own structures, on Cu, Ru, Mo and TiN, r²SCAN+rVV10 bound molecules more strongly by 0.42 eV on average (44%, in 38 cases), and atoms and radicals by 0.45 eV (12%, in 17). rev-vdW-DF2 did so by 21% and 13%. In 70 random cases, two searches that were at least as thorough as this one differed by over 0.05 eV in five (by up to 1.2 eV, or about 50%), and in a sixth only one of them found a minimum with the molecule whole. So a lower structure is missed in a few per cent or more. In 25 cases, 1.3 to 2 times the area moved the energy by 0.02 eV on average (1%), and 0.19 at most. On ten metallic faces two more held layers moved CO's and O's energies by 0.06 eV on average (2%), and by 0.13 at most.", "notes": ["This four-layer slab takes a slight (2×1) distortion, which is calculated and not a measured one.", "The energies here count from a higher, metastable form."], "adsorption_energy_eV": {"r²SCAN+rVV10": -0.9, "rev-vdW-DF2": -0.86, "vdW-DF2": null, "optB88-vdW": -0.95}, "why_null": {"vdW-DF2": "The slab doesn't keep its form in that functional, where atoms of the clean one moved by up to 1.0 Å."}, "agreement": "The 3 functionals agree on the sign. They span 0.09 eV, or 10% of r²SCAN+rVV10's value.", "lower_product_from_another_start": {"about": "So in r²SCAN+rVV10 the whole adsorbate is at best metastable. The barrier to this wasn't calculated and may be high, and other products may lie lower.", "binding": "It is split into C2H6ClSi (bonded to the surface's Si and Ti) and Cl (bonded to the surface's Ti). Within the adsorbate 1 Si–Cl bond opened. Within the slab 1 Si–Si bond opened.", "energy_from_the_same_zero_eV": {"r²SCAN+rVV10": -2.27, "rev-vdW-DF2": -2.25, "vdW-DF2": null, "optB88-vdW": -2.34}, "why_null": {"vdW-DF2": "The slab doesn't keep its form in that functional, where atoms of the clean one moved by up to 1.0 Å."}}, "log10_of_the_desorption_rate_per_s": {"about": "Only an estimate, which takes the binding energy for the barrier. Its prefactor of 1e16 per second is assumed, and could be off by two or three powers of ten. Each 0.1 eV of error in the energy is about another, and r²SCAN+rVV10 mostly binds too strongly, so the true rate is probably higher, and may lie outside the range. A reaction may come first.", "150 °C": {"r²SCAN+rVV10": 5, "range_over_the_functionals": [5, 6]}, "300 °C": {"r²SCAN+rVV10": 8, "range_over_the_functionals": [8, 8]}}, "in_r²SCAN+rVV10": {"geometry": {"about": "A bond here is a distance within 0.4 Å of the sum of two covalent radii, or 0.3 Å with H.", "binding": "2 of its Cl are each bonded to 1 Ti of the surface.", "bonds_to_the_surface": {"adsorbate Cl (which had bonds to 1 Si) to surface Ti": {"ang": [2.75, 2.76], "bond_index_ICOBI": [0.19, 0.18]}}, "height_of_its_lowest_Cl_over_the_outermost_Si_and_Ti_ang": 2.72, "its_most_changed_bonds_free_and_adsorbed_ang": {"Si–Cl": [[2.058, 2.097], [2.059, 2.098]]}, "largest_move_in_the_slab_but_for_H_ang": {"Si": 0.08}, "shortest_distance_to_its_periodic_images_ang": 8.69}, "parts_of_the_energy_eV": {"straining_the_slab": 0.07, "straining_the_adsorbate": 0.11, "joining_the_two_in_those_shapes": -1.08}, "rVV10's_term_within_the_whole_eV": -0.42, "bader_charges_e": {"net_on_the_adsorbate's_atoms": -0.08, "at_its_closest_bonds_before_and_after": {"adsorbate Cl (which had bonds to 1 Si)": [-0.79, -0.81], "surface Ti": [1.23, 1.27]}}, "dipole_of_the_free_adsorbate_debye": 2.35, "work_function_clean_and_covered_eV": [3.84, 2.99], "d_band_centre_of_the_clean_site_from_the_fermi_level_eV": {"Ti": 0.96}, "structure": {"about": "In Å, from the slab's nearest atom, with z along the outward normal.", "cell_ang": [[12.547, 0.0, 0.0], [-1.763, 12.492, 0.0], [0.0, 0.0, 27.0]], "adsorbate": ["Si 2.35 0.13 3.56", "C 2.98 -1.60 3.40", "H 4.05 -1.61 3.20", "H 2.78 -2.12 4.34", "H 2.46 -2.13 2.60", "C 2.14 0.74 5.29", "H 1.42 0.11 5.82", "H 1.78 1.77 5.31", "H 3.10 0.70 5.82", "Cl 0.45 0.29 2.70", "Cl 3.67 1.52 2.69"], "nearest_atoms_of_the_slab": ["Ti 0.00 0.00 0.00", "Ti 4.25 1.60 0.00", "Ti 3.55 -3.15 -0.07", "Si 2.66 -0.75 -0.13", "Si 0.81 -2.72 0.02", "Si 5.18 -0.84 -0.06", "Si 1.59 2.38 -0.12", "Si -0.93 2.44 -0.06", "Si 3.44 4.32 0.03", "Si 1.64 -5.07 0.01"]}}, "as_the_other_functionals_relaxed_it": {"rev-vdW-DF2": {"lattice_longer_by_percent": 0.6, "bond_from_its_Cl_to_Ti_ang": 2.73}, "optB88-vdW": {"lattice_longer_by_percent": 1.0, "bond_from_its_Cl_to_Ti_ang": 2.78}}, "orbital_levels_from_the_vacuum_eV": {"about": "An empty level within 1.2 eV of the vacuum is left out.", "r²SCAN+rVV10": {"free_adsorbate": {"highest_filled": -7.6}}}, "runs_below": "They are those on the slab with its adsorbate, and any that ran out of memory. The references' had like inputs, and are left out with their warnings. The first steps were stopped after six on purpose, which the DFT code can call a failure.", "run_times": ["relaxations with a learned potential, and not DFT (107 atoms): 21 s on one shared H100.", "search for poses with the learned potential PET-MAD-S 1.6.0 and D3 (107 atoms): 863 s on 16 vCPUs (Intel Xeon).", "r²SCAN+rVV10 first steps from several poses in the DFT code, 4 runs (107 atoms): 177 to 1,080 s each on 8 vCPUs (AMD EPYC).", "r²SCAN+rVV10 relaxation, 5 runs (107 atoms): 451 to 1,246 s each on 8 vCPUs (AMD EPYC, Intel Xeon).", "r²SCAN+rVV10 single point, 3 runs (107 atoms): 367 to 789 s each on 16 vCPUs (AMD EPYC, Intel Xeon).", "rev-vdW-DF2 relaxation, 2 runs (107 atoms): 347 to 1,099 s each on 8 vCPUs (Intel Xeon).", "rev-vdW-DF2 single point, 2 runs (107 atoms): 88 to 127 s each on 16 vCPUs (AMD EPYC, Intel Xeon).", "vdW-DF2 relaxation, 2 runs (107 atoms): 749 to 807 s each on 8 vCPUs (AMD EPYC).", "vdW-DF2 single point, 2 runs (107 atoms): 87 to 466 s each on 16 vCPUs (AMD EPYC, Intel Xeon).", "optB88-vdW relaxation, 2 runs (107 atoms): 465 to 899 s each on 8 vCPUs (AMD EPYC, Intel Xeon).", "optB88-vdW single point, 2 runs (107 atoms): 247 to 317 s each on 16 vCPUs (Intel Xeon)."]}